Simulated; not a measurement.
{"property": "core-level binding energies and their shifts (XPS)", "surface": "bare monoclinic HfO₂(-111)", "species": "SiMe3(NHSiMe3) (hexamethyldisilazane), after a reaction on the surface. It is split into C3H9Si (bonded to the surface's O) and C3H10NSi (bonded to the surface's Hf). Within the adsorbate 1 Si–N bond opened.", "structure_from": "r²SCAN+rVV10 in our DFT code relaxed it, after a search with a learned potential. That search was for the whole adsorbate and met this product on the way, so other products may lie lower, and the barrier to it wasn't calculated. In that functional it lies at -2.40 eV from the clean slab and the free adsorbate.", "series": ["Core levels of the products of the adsorption of trimethylsilyl compounds, Me3SiX, on bare monoclinic HfO₂(-111), changing the group X", "Core levels of the products of the adsorption of SiMe3(NHSiMe3) on bare oxides, changing the oxide", "Core levels of the products of the adsorption of SiMe3(NHSiMe3) on monoclinic HfO₂(-111), changing how the surface is ended"], "slab": "The slab was cut from the bulk crystal, with 3 trilayers, of which the lowest is held. Its back is bare and relaxed. Here its cell has 72 O, 36 Hf, 2 Si, 6 C, 19 H and N in all, on 1.31 nm², which makes 0.76 of the added species per nm².", "definition": "A binding energy is the energy that takes one electron out of that atom's core shell, with the other electrons relaxed and the nuclei held, as in the main line of an X-ray photoelectron spectrum (XPS). It counts from the clean face's vacuum level, with the substrate's own lines held where they are on the clean face, as spectra are aligned in practice. A measured spectrum counts from the sample's Fermi level, and so lies several eV lower, so it's the distances between the lines here, the substrate's included, that compare with one. A shift is this line less the other, so that a positive one is a higher binding energy. Its initial-state part is the change in the depth of the shell's Kohn–Sham level without a hole, and its final-state part is the rest, which is negative where the hole is better screened. Satellites, multiplets and vibrations are left out.", "method": "Plane-wave PAW DFT in VASP 6.6.1, in r²SCAN, HSE06 and PBEsol, all on that one structure, with a cutoff of 450 eV, real-space projectors, Gaussian smearing of 0.05 eV, the Γ point, and the Coulomb kernel cut off across the vacuum. The PAW files are O, Hf_sv_GW, Si_GW, C, H and N_GW. Each energy is the difference of two self-consistent total energies, with and without the hole (ΔSCF). The hole is spherical and has no spin, and the rest of the core is frozen. The runs have no spin. The electron leaves the slab. Our own classical correction turns the thin slab, with a hole in every cell, into a thick solid with one hole. It treats the hole as a charge in a layered dielectric (after Komsa and Pasquarello, Phys. Rev. Lett. 110, 095505, 2013), whose permittivity is the slab's own answer to a field in r²SCAN. With a hole the bands' fillings are held, with few or no empty bands, so VASP's warnings of too few bands and of their order are expected. The energy is minimised until a step gains under 3 meV, or for at most 16 steps (twice, if those still gain over 30), in PBEsol from the ground state's orbitals, and then in each other functional from the last one's. That aims at the state which grows out of the ground state, though where the hole pulls an empty level down, electrons can drift into it. Charges are Bader's, from critic2, and count the hole's own. They're only a rough guide to a shift, since a hole makes its atom's basin swell, and the border between two atoms of one element moves easily. So a species' gain of Bader electrons overstates what the hole draws from the slab, most of all where its atom is bonded to the surface. A bond here is a distance within about 0.4 Å of the sum of two covalent radii. For H that is 0.3 Å, so a line's fragment may be named without an H that bridges to the surface.", "scale": "The calculation gives only differences, so each functional is made to match one measured line of each element, which no shift depends on: Si 2p3/2 at 107.1 eV in SiH4 gas (our estimate from the 107.3 eV that Ozaki et al., 2016 give for Si 2p, which we take for the doublet's centre); N 1s at 405.52 eV in NH3 gas (as given by Jana and Herbert, 2023); C 1s at 290.84 eV in CH4 gas (as given by Wang and Chong, 2025); Hf 4f7/2 at 14.2 eV from the Fermi level in hafnium (as given by the X-Ray Data Booklet), with HSE06 made to match r²SCAN on HfCl4 gas instead; O 1s at 539.9 eV in H2O gas (as given by Ozaki et al., 2016). ", "known_errors": "Our lab check was on OH, water and small molecules on oxides, half of them on TiO₂. r²SCAN missed 14 measured shifts between two lines of one element in one sample by 0.30 eV on average, or 11% of their mean size (HSE06 by 0.31 eV and PBEsol by 0.29 eV), and by 1.1 at most, and had the right sign in 14 of the 14 of 0.2 eV or more. It missed 4 distances between lines of unlike elements by 0.34 eV on average, or 0.16% (HSE06 by 0.26 eV and PBEsol by 0.53 eV), and by 0.5 at most. That met our own marks. It had no case like this one, with such a species on this sort of substrate, so these values' errors may be larger. A transition metal's own line in a compound is less sure: r²SCAN missed 6 measured shifts of Ti, Cr, Fe and Co between gases by 0.45 eV on average, or 18% (HSE06 by 0.30 eV). The scale of Hf is set in a metallic crystal, and carries over to other materials less well. On such scales r²SCAN's binding energies of gases were off from measurements by -0.1 to +0.1 eV for Sn, -1.2 to -0.3 eV for Ti, -1.1 to -0.3 eV for Cr, +0.3 to +0.4 eV for Fe and +0.2 to +0.9 eV for Co (at most 0.3%), and no other element was tested. A distance between such a line and another element's has that error too, and shifts between like compounds should be surer. On the molecules by which we chose the PAW files, r²SCAN's shifts differed on average from those of all-electron PySCF, whose whole core relaxes, by 0.18 eV for Si (7%; 6 molecules; 0.11 eV in the final-state part alone), 0.04 eV for N (1%; 8 molecules; 0.02 eV in the final-state part alone), 0.05 eV for C (1%; 10 molecules; 0.03 eV in the final-state part alone), 0.04 eV for Hf (2%; 3 molecules; 0.25 eV in the final-state part alone) and 0.03 eV for O (2%; 8 molecules; 0.05 eV in the final-state part alone). In tests on a few insulators and semiconductors, a line moved by 0.03 eV on average and 0.16 at most with the holes twice as far apart, at the same coverage (21 holes, in PBEsol); by 0.03 eV on average and 0.10 at most with a thicker slab (9 holes, in PBEsol); by 0.01 eV on average and 0.08 at most with a finer k-mesh (15 holes, in PBEsol); by 0.03 eV on average and 0.13 at most with a cutoff of 600 eV and exact projectors (9 holes, in r²SCAN). Between our thin slabs of one compound, the distance of the substrate's own lines from each other varies by up to about 0.4 eV (0.7 in SrTiO₃). No shift of a surface species from a free molecule was checked against measurements, and such a one also has the error of the face's vacuum level. The lines are for this coverage, and include the field of the species in the other cells. In three PBEsol tests outside metals, a quarter of the coverage moved a line by 0.14 to 0.37 eV, or 14 to 27% of the species' change to the vacuum level. A line also depends on its structure: bonds 0.02 Å shorter moved one molecule's Hf 4f by 0.22 eV.", "substrate": {"about": "Its own lines are of a hole on one atom near the clean slab's middle, which is only 4 Å under its outermost atoms, moved by their initial-state shifts to the mean of that element's atoms there.", "binding_energy_eV": {"Hf 4f7/2": {"r²SCAN": 21.57, "HSE06": 21.54, "PBEsol": 21.24}, "O 1s": {"r²SCAN": 535.48, "HSE06": 535.48, "PBEsol": 535.65}}, "standard_deviation_of_those_atoms'_levels_in_r²SCAN_eV": {"Hf": 0.1, "O": 0.33}, "electronic_permittivity_in_the_slab's_middle_in_r²SCAN": 4.5, "change_of_the_vacuum_level_from_the_clean_face's_in_r²SCAN_eV": -0.57}, "lines": [{"line": "Si 2p3/2", "atom": "Si1", "which_is": "Si in C3H9Si, bonded to 3 C, and to O of the surface", "atoms_like_it_with_itself": 1, "bond_lengths_ang": {"C": [1.85, 1.87, 1.87], "surface O": [1.66]}, "height_over_the_clean_face's_outermost_heavy_atom_ang": 1.7, "binding_energy_eV": {"r²SCAN": 106.16, "HSE06": 106.19, "PBEsol": 106.1}, "shifts": [{"from": "free SiMe3(NHSiMe3)'s Si bonded to N and 3 C", "eV": {"r²SCAN": 0.26, "HSE06": 0.28, "PBEsol": 0.22}, "initial-state_part_in_r²SCAN_eV": 1.2, "final-state_part_in_r²SCAN_eV": -0.94}], "in_r²SCAN": {"bader_charge_without_and_with_the_hole_e": [2.9, 2.23], "species'_gain_of_bader_electrons_with_the_hole": 0.25, "correction_for_the_hole's_images_already_included_eV": 2.69}}, {"line": "N 1s", "atom": "N2", "which_is": "N in C3H10NSi, bonded to H and Si, and to Hf of the surface", "atoms_like_it_with_itself": 1, "bond_lengths_ang": {"H": [1.02], "Si": [1.73], "surface Hf": [2.1]}, "height_over_the_clean_face's_outermost_heavy_atom_ang": 0.8, "binding_energy_eV": {"r²SCAN": 401.68, "HSE06": 401.7, "PBEsol": 401.83}, "shifts": [{"from": "free SiMe3(NHSiMe3)'s N bonded to H and 2 Si", "eV": {"r²SCAN": -1.43, "HSE06": -1.42, "PBEsol": -1.37}, "initial-state_part_in_r²SCAN_eV": 0.23, "final-state_part_in_r²SCAN_eV": -1.66}], "in_r²SCAN": {"bader_charge_without_and_with_the_hole_e": [-1.76, -1.46], "species'_gain_of_bader_electrons_with_the_hole": 0.28, "correction_for_the_hole's_images_already_included_eV": 2.56}}, {"line": "C 1s", "atom": "C3", "which_is": "C in C3H10NSi, bonded to 3 H and Si", "atoms_like_it_with_itself": 3, "bond_lengths_ang": {"H": [1.09, 1.09, 1.09], "Si": [1.87]}, "height_over_the_clean_face's_outermost_heavy_atom_ang": 3.5, "binding_energy_eV": {"r²SCAN": 289.14, "HSE06": 289.16, "PBEsol": 289.2}, "shifts": [{"from": "free SiMe3(NHSiMe3)'s C bonded to 3 H and Si", "eV": {"r²SCAN": -0.45, "HSE06": -0.44, "PBEsol": -0.44}, "initial-state_part_in_r²SCAN_eV": 0.41, "final-state_part_in_r²SCAN_eV": -0.86}], "in_r²SCAN": {"bader_charge_without_and_with_the_hole_e": [-0.71, -1.36], "species'_gain_of_bader_electrons_with_the_hole": 0.15, "range_of_the_like_atoms'_initial-state_shifts_from_this_one_eV": [-0.22, 0.33], "correction_for_the_hole's_images_already_included_eV": 2.92}}, {"line": "Si 2p3/2", "atom": "Si4", "which_is": "Si in C3H10NSi, bonded to N and 3 C", "atoms_like_it_with_itself": 1, "bond_lengths_ang": {"N": [1.73], "C": [1.87, 1.87, 1.87]}, "height_over_the_clean_face's_outermost_heavy_atom_ang": 2.2, "binding_energy_eV": {"r²SCAN": 105.14, "HSE06": 105.16, "PBEsol": 105.15}, "shifts": [{"from": "free SiMe3(NHSiMe3)'s Si bonded to N and 3 C", "eV": {"r²SCAN": -0.75, "HSE06": -0.75, "PBEsol": -0.73}, "initial-state_part_in_r²SCAN_eV": 0.34, "final-state_part_in_r²SCAN_eV": -1.09}], "in_r²SCAN": {"bader_charge_without_and_with_the_hole_e": [2.87, 2.21], "species'_gain_of_bader_electrons_with_the_hole": 0.18, "correction_for_the_hole's_images_already_included_eV": 2.73}}, {"line": "C 1s", "atom": "C5", "which_is": "C in C3H9Si, bonded to 3 H and Si", "atoms_like_it_with_itself": 3, "bond_lengths_ang": {"H": [1.09, 1.09, 1.1], "Si": [1.87]}, "height_over_the_clean_face's_outermost_heavy_atom_ang": 2.3, "binding_energy_eV": {"r²SCAN": 289.52, "HSE06": 289.56, "PBEsol": 289.53}, "shifts": [{"from": "free SiMe3(NHSiMe3)'s C bonded to 3 H and Si", "eV": {"r²SCAN": -0.06, "HSE06": -0.04, "PBEsol": -0.11}, "initial-state_part_in_r²SCAN_eV": 1.03, "final-state_part_in_r²SCAN_eV": -1.09}], "in_r²SCAN": {"bader_charge_without_and_with_the_hole_e": [-0.79, -1.42], "species'_gain_of_bader_electrons_with_the_hole": 0.13, "range_of_the_like_atoms'_initial-state_shifts_from_this_one_eV": [-0.21, 0.01], "correction_for_the_hole's_images_already_included_eV": 2.73}}, {"line": "Hf 4f7/2", "atom": "Hf6", "which_is": "surface Hf bonded to 6 O, and to N of the species", "atoms_like_it_with_itself": 1, "bond_lengths_ang": {"O": [2.06, 2.15, 2.16, 2.17, 2.25, 2.36], "species N": [2.1]}, "height_over_the_clean_face's_outermost_heavy_atom_ang": -1.2, "binding_energy_eV": {"r²SCAN": 21.25, "HSE06": 21.21, "PBEsol": 20.93}, "shifts": [{"from": "the substrate's own line", "eV": {"r²SCAN": -0.32, "HSE06": -0.33, "PBEsol": -0.31}, "initial-state_part_in_r²SCAN_eV": -0.34, "final-state_part_in_r²SCAN_eV": 0.02}], "in_r²SCAN": {"bader_charge_without_and_with_the_hole_e": [2.61, 2.73], "correction_for_the_hole's_images_already_included_eV": 2.39}}, {"line": "O 1s", "atom": "O7", "which_is": "surface O bonded to 2 Hf, and to Si of the species", "atoms_like_it_with_itself": 1, "bond_lengths_ang": {"Hf": [2.15, 2.19], "species Si": [1.66]}, "height_over_the_clean_face's_outermost_heavy_atom_ang": 0.1, "binding_energy_eV": {"r²SCAN": 536.25, "HSE06": 536.24, "PBEsol": 536.33}, "shifts": [{"from": "the substrate's own line", "eV": {"r²SCAN": 0.76, "HSE06": 0.75, "PBEsol": 0.68}, "initial-state_part_in_r²SCAN_eV": 0.13, "final-state_part_in_r²SCAN_eV": 0.63}], "in_r²SCAN": {"bader_charge_without_and_with_the_hole_e": [-1.5, -0.88], "correction_for_the_hole's_images_already_included_eV": 2.5}}], "agreement_of_the_functionals": {"shifts_whose_sign_they_agree_on": 6, "shifts_whose_sign_they_disagree_on": 0, "other_shifts_within_0.1_eV_of_zero_in_one_or_more": 1, "their_mean_span": "0.05 eV, or 8% of the shifts' mean size"}, "clean_face's_top_atoms'_binding_energies_in_r²SCAN_eV": ["O bonded to 2 Hf, 0.0 Å deep: 534.35", "Hf bonded to 6 O, 1.4 Å deep: 21.67", "O bonded to 3 Hf, 0.5 Å deep: 535.17", "Hf bonded to 7 O, 1.4 Å deep: 21.33", "O bonded to 4 Hf, 2.2 Å deep: 535.37", "O bonded to 3 Hf, 1.0 Å deep: 535.04", "O bonded to 3 Hf, 2.5 Å deep: 535.28"], "structure": {"about": "In Å, with z along the outward normal. The atoms with lines are numbered, and the rest of the species and the slab's nearest atoms follow.", "cell_ang": [[11.87, 0.0, 0.0], [-4.945, 11.033, 0.0], [0.0, 0.0, 24.0]], "atoms": ["Si1 0.00 0.00 0.00", "N2 -4.26 0.32 -0.91", "C3 -5.16 -0.51 1.75", "Si4 -5.17 0.86 0.47", "C5 -1.13 1.36 0.61", "Hf6 -4.53 -0.25 -2.91", "O7 0.14 0.26 -1.63", "C -0.73 -1.68 0.37", "H -1.76 -1.77 0.00", "H -0.14 -2.48 -0.08", "H -0.76 -1.86 1.45", "C 1.65 0.16 0.83", "H 2.35 -0.61 0.51", "H 1.54 0.10 1.92", "H 2.10 1.13 0.60", "H -1.41 1.19 1.65", "H -2.08 1.46 0.07", "H -0.63 2.33 0.56", "C -4.54 2.44 1.23", "C -6.92 1.21 -0.09", "H -5.57 -1.43 1.34", "H -5.74 -0.24 2.64", "H -4.14 -0.72 2.08", "H -3.57 2.33 1.73", "H -4.45 3.22 0.47", "H -5.25 2.80 1.98", "H -7.39 0.31 -0.49", "H -6.88 2.05 -0.79", "H -7.55 1.54 0.74", "H -3.45 -0.20 -0.59", "O -6.50 -0.81 -2.72", "O -3.30 1.25 -3.83", "Hf 1.23 -0.58 -3.28", "O -4.11 -2.26 -3.59", "O -5.73 1.54 -3.11", "O -2.39 -0.76 -2.41", "Hf -1.54 1.20 -2.67", "O -8.30 3.04 -2.29", "O -4.92 -0.38 -5.24", "O 2.95 -0.65 -2.16", "O -5.59 3.93 -1.72", "Hf -7.69 0.94 -2.88", "O -0.48 0.46 -4.17", "O 0.01 -2.18 -2.88", "O -0.17 2.83 -2.60", "O -2.60 3.08 -2.20", "O 2.15 1.38 -3.65", "Hf -2.03 -2.75 -2.88", "O -5.74 6.54 -2.59", "Hf -7.08 4.87 -2.63", "Hf -4.48 3.16 -3.16", "Hf -3.80 -2.18 -5.70", "Hf -3.64 1.21 -5.97", "Hf -7.71 -2.50 -2.62"]}, "run_times": ["the ground state of a slab in VASP, in PBEsol and then r²SCAN and then HSE06, with its answer to a field (136 atoms): 2,599 s on 16 vCPUs (Intel Xeon).", "a core hole of a slab in VASP, in PBEsol and then r²SCAN and then HSE06, 7 runs (136 atoms): 1,956 to 2,940 s each on 16 vCPUs (AMD EPYC, Intel Xeon)."]}